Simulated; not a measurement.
{"material": "amorphous SiO₂/largely crystalline HfO₂ with an oxide layer of 75% Pb and 25% Ta", "family": "dipole layers between amorphous silica and largely crystalline hafnia", "design": {"dopant": "Pb", "codopant": "Ta", "share": 25}, "added_cations_1e14_per_cm2": {"Pb": 5.44, "Ta": 1.81}, "method": "Learned potentials made this structure. NEP89 quenched the two films, and PET-MAD relaxed them, and then, with every mass set to 25 u, melted the middle of the stack at 5000 K, held it at 3200 K for 4.5 ps, cooled it to 1400 K in 9 ps and then to 100 K, and relaxed it. r²SCAN at 500 eV (PAW, Γ point, dipole correction) then relaxed it for up to 12 steps, towards 0.12 eV/Å. Atoms tagged 0 stayed where the potentials put them, and those tagged 2 moved as one body. The undoped stacks' and crystalline oxides' values were calculated beforehand in the DFT code, with the same PAW files. A threshold shift is the vacuum step of a blank, which is the same stack with a layer of HfO₂, less this stack's.", "check_against_measurements": "This method missed its check: for six elements, differences between mean shifts were 0.32 V off, where 0.25 was allowed and predicting no change gives 0.44. That supports a large change's direction, and not its size. The other quantities are unchecked. No measured shift was compared for Pb.", "limits": "There is no silicon channel, gate metal or fixed charge, and the layer was put at the interface by hand. The potentials have no explicit long-range electrostatics. PET-MAD's energies favour large dipoles more than r²SCAN's do, so it probably exaggerates differences between layers. The slab's free faces can set its gap. The melt's height is fixed by an assumed volume for each oxide, which the added thickness mostly repeats.", "note": "This is one small glass. Its step scatters from glass to glass by 0.6 to 1.2 V, depending on the layer, so only the mean of many is a prediction. A state's shares are as the DFT code divides it among the atoms, and another division would give other shares.", "zero_of_the_shifts": "The blank only adds HfO₂ to HfO₂, which should shift nothing, yet its vacuum step lies 0.26 ± 0.05 V from that of the stack with no layer, for an unknown cause. So the zero of these shifts is unsure by about that much, and those from the blank were mostly more negative than the measured ones.", "threshold_shift_of_all_cells_V": {"mean": -0.718, "standard_error": 0.073, "cells": 128, "mean_from_the_stack_with_no_layer": -0.453}, "r2SCAN": {"vacuum_step_hafnia_less_silica_eV": -0.666, "slab_gap_eV": 3.39, "highest_filled_state_shares": {"O": 0.7, "Si": 0.03, "Hf": 0.01, "Pb": 0.26, "Ta": 0.0}, "lowest_empty_state_shares": {"O": 0.41, "Si": 0.01, "Hf": 0.07, "Pb": 0.43, "Ta": 0.08}, "threshold_shift_V": -1.24, "largest_force_left_eV_per_angstrom": 0.097, "dopants": {"Pb": {"effective_coordination_number": 3.29, "oxygen_bond_angstrom": 2.331, "share_of_its_oxygens_on_Si": 0.45, "share_of_its_oxygens_on_Hf": 0.5}, "Ta": {"effective_coordination_number": 4.08, "oxygen_bond_angstrom": 1.886, "share_of_its_oxygens_on_Si": 0.11, "share_of_its_oxygens_on_Hf": 0.67}}, "Si_O_Si_bridges": 44, "oxygens_on_one_Si": 8, "O_O_bonds": 0}, "structure_from_the_learned_potentials": {"cell_angstrom": [10.5, 10.5, 30.0], "elements": "O O O O O Si O Si O O O O Si O Si O Si O Si O O O O Si O Si Si Si O Si O O O Si O Si Si O Si Si O O Si O O Si O Si O O O O O O O Si Si O O O O Si O O O O O O Si O O Si O Hf O O O O Hf Hf O O Hf O O Hf O O Hf O Hf O O O O O Hf O Hf O O O O O O O Hf O O O Hf Hf Hf O O Hf O Hf Hf O O O Hf Hf Hf O O O O O O Hf Hf Hf O O Hf O O O O O O Hf O O Pb Pb O O Pb O O Pb Pb Pb O Ta O O O O Ta", "tags": "0001011101010110011000000001011011100000001011011100110001011111101111011222212112112211212122221211222212212112211212122211112221121112111112121111111111111111111", "positions_angstrom": [[1.98, 3.914, 8.108], [7.871, 2.614, 8.226], [5.545, 5.747, 6.73], [5.196, 7.915, 10.51], [4.013, 0.08, 6.149], [1.312, 0.8, 12.536], [3.1, 4.12, 10.606], [2.162, 5.26, 11.232], [9.98, 6.447, 5.348], [8.437, 9.573, 11.949], [4.756, 4.007, 8.497], [6.773, 1.128, 11.823], [0.583, 4.335, 8.837], [7.034, 9.745, 9.879], [3.657, 9.822, 13.448], [0.914, 9.46, 9.087], [7.845, 2.907, 6.611], [1.857, 5.164, 12.806], [2.122, 10.391, 9.703], [8.814, 4.104, 6.089], [8.344, 1.584, 5.775], [6.611, 7.559, 8.407], [1.002, 4.284, 5.694], [5.262, 9.753, 6.766], [1.362, 9.98, 6.573], [8.335, 0.04, 6.297], [10.143, 5.045, 6.188], [9.346, 9.693, 13.369], [5.351, 8.254, 6.142], [5.727, 4.338, 12.64], [8.181, 2.073, 16.849], [2.798, 0.661, 8.401], [9.832, 3.351, 12.508], [7.757, 0.173, 10.979], [1.881, 2.123, 13.181], [9.176, 7.733, 5.986], [5.084, 4.227, 6.928], [10.095, 8.07, 7.283], [2.203, 3.553, 6.52], [0.196, 9.522, 7.638], [6.27, 3.27, 6.36], [4.989, 9.603, 8.353], [5.24, 1.624, 11.941], [9.394, 0.018, 7.553], [8.798, 1.158, 10.242], [4.563, 3.715, 10.073], [2.123, 1.965, 6.215], [3.74, 8.06, 11.189], [4.878, 1.477, 17.134], [5.564, 4.587, 11.027], [6.756, 10.362, 6.637], [8.835, 9.25, 5.368], [3.983, 8.346, 12.785], [3.089, 9.321, 10.426], [10.26, 2.956, 9.01], [2.582, 0.539, 6.802], [6.294, 7.138, 6.859], [8.433, 9.945, 14.636], [7.734, 7.048, 6.178], [5.196, 5.527, 13.566], [8.255, 3.815, 10.49], [8.677, 4.275, 11.999], [7.324, 4.218, 12.971], [2.802, 6.76, 10.981], [1.526, 0.806, 10.889], [10.331, 5.324, 7.791], [4.769, 2.135, 10.46], [0.832, 5.15, 10.239], [8.784, 2.612, 9.547], [5.112, 2.868, 12.969], [3.7, 4.014, 6.111], [5.942, 8.713, 9.323], [5.552, 4.044, 16.9], [1.783, 7.447, 23.124], [5.28, 0.764, 24.652], [0.032, 1.077, 22.826], [5.28, 3.571, 24.59], [6.954, 2.551, 19.02], [8.784, 2.196, 23.119], [5.336, 1.154, 19.235], [1.677, 2.467, 20.926], [1.78, 0.764, 24.647], [3.541, 3.831, 20.507], [10.414, 0.035, 18.91], [5.284, 8.824, 24.598], [5.284, 7.448, 23.129], [1.833, 5.005, 20.839], [2.09, 10.003, 13.18], [3.534, 10.112, 24.224], [1.763, 7.716, 21.004], [0.034, 10.114, 24.222], [3.516, 2.282, 19.186], [3.532, 1.078, 22.832], [8.783, 6.011, 24.65], [5.278, 6.01, 24.652], [7.037, 8.856, 22.647], [1.541, 1.285, 19.202], [0.032, 6.33, 22.83], [8.74, 1.189, 19.299], [3.35, 7.513, 19.029], [1.781, 6.01, 24.645], [3.532, 6.331, 22.829], [1.779, 3.571, 24.585], [7.032, 6.332, 22.837], [5.312, 2.476, 20.986], [3.526, 3.6, 22.635], [0.03, 4.86, 24.214], [2.962, 4.02, 15.569], [0.032, 8.851, 22.644], [8.745, 5.032, 20.879], [0.002, 3.867, 20.536], [3.529, 4.861, 24.216], [5.281, 2.196, 23.123], [8.746, 2.459, 20.941], [3.07, 4.736, 18.559], [7.034, 10.114, 24.228], [2.081, 9.122, 16.819], [1.781, 2.196, 23.116], [7.016, 9.024, 20.48], [1.786, 8.822, 24.593], [8.781, 3.572, 24.588], [0.028, 3.602, 22.631], [1.721, 6.384, 19.383], [3.675, 3.238, 17.165], [0.061, 9.144, 20.495], [8.745, 10.238, 20.738], [7.031, 3.605, 22.637], [7.033, 1.081, 22.838], [8.784, 8.823, 24.601], [1.9, 10.215, 20.462], [5.319, 7.75, 20.952], [7.031, 4.861, 24.221], [7.006, 3.887, 20.55], [3.621, 8.93, 20.458], [8.828, 7.735, 21.031], [8.787, 0.765, 24.649], [8.899, 6.48, 19.431], [0.029, 5.227, 18.987], [5.278, 4.93, 20.262], [7.319, 7.698, 18.963], [10.424, 2.521, 19.007], [3.541, 8.854, 22.642], [8.094, 4.871, 15.809], [8.784, 7.45, 23.13], [5.282, 10.236, 20.678], [7.654, 4.949, 18.621], [10.04, 7.552, 11.265], [5.288, 6.432, 18.493], [0.06, 7.704, 19.073], [4.444, 0.38, 12.522], [3.202, 5.986, 14.533], [8.909, 5.892, 12.165], [10.287, 0.465, 12.98], [7.036, 0.214, 16.138], [7.691, 6.422, 14.146], [0.643, 3.487, 14.268], [3.931, 10.086, 18.574], [3.265, 10.404, 16.772], [7.069, 0.001, 18.816], [2.195, 1.472, 17.157], [10.026, 8.223, 13.355], [4.077, 9.982, 15.004], [7.388, 3.791, 17.107]]}, "structure_after_r2SCAN": {"cell_angstrom": [10.5, 10.5, 30.0], "elements": "O O O O O Si O Si O O O O Si O Si O Si O Si O O O O Si O Si Si Si O Si O O O Si O Si Si O Si Si O O Si O O Si O Si O O O O O O O Si Si O O O O Si O O O O O O Si O O Si O Hf O O O O Hf Hf O O Hf O O Hf O O Hf O Hf O O O O O Hf O Hf O O O O O O O Hf O O O Hf Hf Hf O O Hf O Hf Hf O O O Hf Hf Hf O O O O O O Hf Hf Hf O O Hf O O O O O O Hf O O Pb Pb O O Pb O O Pb Pb Pb O Ta O O O O Ta", "tags": "0001011101010110011000000001011011100000001011011100110001011111101111011222212112112211212122221211222212212112211212122211112221121112111112121111111111111111111", "positions_angstrom": [[1.98, 3.914, 8.108], [7.871, 2.614, 8.226], [5.545, 5.747, 6.73], [5.284, 7.979, 10.524], [4.013, 0.08, 6.149], [1.333, 0.837, 12.536], [3.113, 4.027, 10.636], [2.219, 5.252, 11.173], [9.98, 6.447, 5.348], [8.531, 9.529, 11.895], [4.756, 4.007, 8.497], [6.84, 1.06, 11.875], [0.583, 4.335, 8.837], [7.096, 9.777, 9.832], [3.713, 9.85, 13.305], [0.914, 9.46, 9.087], [7.845, 2.907, 6.611], [1.854, 5.323, 12.727], [2.128, 10.384, 9.697], [8.814, 4.104, 6.089], [8.344, 1.584, 5.775], [6.611, 7.559, 8.407], [1.002, 4.284, 5.694], [5.262, 9.753, 6.766], [1.362, 9.98, 6.573], [8.335, 0.04, 6.297], [10.143, 5.045, 6.188], [9.449, 9.626, 13.322], [5.351, 8.254, 6.142], [5.744, 4.369, 12.615], [8.365, 2.41, 16.553], [2.798, 0.661, 8.401], [9.903, 3.557, 12.446], [7.826, 0.152, 10.972], [1.875, 2.173, 13.171], [9.176, 7.733, 5.986], [5.084, 4.227, 6.928], [10.095, 8.07, 7.283], [2.203, 3.553, 6.52], [0.196, 9.522, 7.638], [6.27, 3.27, 6.36], [4.989, 9.603, 8.353], [5.323, 1.626, 11.878], [9.394, 0.018, 7.553], [8.835, 1.17, 10.248], [4.594, 3.714, 10.067], [2.123, 1.965, 6.215], [3.786, 8.034, 11.098], [4.979, 1.816, 16.708], [5.565, 4.624, 11.002], [6.756, 10.362, 6.637], [8.835, 9.25, 5.368], [3.966, 8.345, 12.697], [3.076, 9.271, 10.367], [10.26, 2.956, 9.01], [2.582, 0.539, 6.802], [6.294, 7.138, 6.859], [8.527, 9.752, 14.604], [7.734, 7.048, 6.178], [5.184, 5.585, 13.477], [8.223, 3.81, 10.47], [8.661, 4.364, 11.948], [7.338, 4.253, 12.936], [2.954, 6.687, 10.818], [1.557, 0.8, 10.891], [10.331, 5.324, 7.791], [4.925, 2.146, 10.388], [0.875, 5.168, 10.206], [8.784, 2.618, 9.546], [5.173, 2.859, 12.92], [3.7, 4.014, 6.111], [5.991, 8.748, 9.306], [5.7, 4.37, 16.397], [1.874, 7.949, 22.646], [5.372, 1.266, 24.174], [0.124, 1.579, 22.348], [5.371, 4.073, 24.112], [7.016, 2.994, 18.571], [8.875, 2.699, 22.642], [5.432, 1.583, 18.812], [1.776, 2.959, 20.453], [1.872, 1.266, 24.169], [3.641, 4.302, 20.026], [10.508, 0.503, 18.445], [5.376, 9.326, 24.12], [5.375, 7.95, 22.651], [1.934, 5.489, 20.348], [2.135, 10.06, 13.192], [3.625, 10.614, 23.746], [1.853, 8.192, 20.517], [0.126, 10.616, 23.744], [3.624, 2.701, 18.746], [3.624, 1.58, 22.354], [8.875, 6.514, 24.172], [5.37, 6.512, 24.174], [7.128, 9.358, 22.169], [1.627, 1.744, 18.758], [0.124, 6.832, 22.352], [8.841, 1.668, 18.786], [3.482, 7.906, 18.581], [1.873, 6.512, 24.167], [3.624, 6.833, 22.352], [1.87, 4.073, 24.107], [7.124, 6.834, 22.359], [5.404, 2.966, 20.52], [3.618, 4.102, 22.157], [0.122, 5.362, 23.736], [2.942, 4.225, 15.182], [0.124, 9.353, 22.166], [8.841, 5.527, 20.412], [0.094, 4.347, 20.056], [3.62, 5.363, 23.738], [5.373, 2.698, 22.645], [8.837, 2.949, 20.445], [3.198, 5.138, 18.067], [7.125, 10.616, 23.75], [2.076, 9.537, 16.524], [1.873, 2.698, 22.638], [7.109, 9.477, 20.0], [1.877, 9.324, 24.115], [8.873, 4.074, 24.11], [0.119, 4.104, 22.153], [1.804, 6.859, 18.902], [3.815, 3.586, 16.742], [0.141, 9.618, 20.012], [8.819, 10.714, 20.236], [7.122, 4.107, 22.159], [7.124, 1.584, 22.36], [8.876, 9.325, 24.124], [1.994, 10.676, 19.99], [5.415, 8.218, 20.491], [7.122, 5.364, 23.743], [7.102, 4.364, 20.088], [3.717, 9.354, 20.007], [8.914, 8.218, 20.542], [8.879, 1.267, 24.171], [8.987, 6.945, 18.951], [0.12, 5.686, 18.502], [5.38, 5.41, 19.767], [7.378, 8.114, 18.493], [10.529, 2.994, 18.534], [3.633, 9.356, 22.164], [8.311, 5.198, 15.436], [8.875, 7.952, 22.652], [5.386, 10.701, 20.254], [7.752, 5.363, 18.165], [10.148, 7.533, 11.143], [5.388, 6.845, 17.957], [0.144, 8.171, 18.602], [4.427, 0.379, 12.298], [3.194, 6.241, 14.348], [8.779, 6.007, 11.958], [10.312, 0.467, 12.976], [7.114, 0.566, 15.762], [7.685, 6.739, 13.905], [0.668, 3.587, 14.266], [4.061, 10.455, 18.172], [3.337, 10.732, 16.422], [7.146, 0.422, 18.318], [2.31, 1.851, 16.743], [10.177, 8.183, 13.243], [4.28, 10.06, 14.806], [7.525, 4.139, 16.705]]}, "run_times": ["melt and quench of 2 cells with the learned potential PET-MAD, 64 runs (163 atoms): 2,686 to 6,185 s each on 4 vCPUs (AMD EPYC).", "r²SCAN relaxation, 128 runs (163 atoms): 104 to 767 s each on 16 vCPUs (AMD EPYC, Intel Xeon).", "HSE06 single point, 4 runs (163 atoms): 394 to 766 s each on 16 vCPUs (AMD EPYC, Intel Xeon)."]}